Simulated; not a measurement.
{"formula": "K2PrNpO6", "space_group": "Fm-3m", "property": "relaxed structure and formation energy", "method": {"name": "r²SCAN", "program": "Our DFT code, and our DFT code for spin–orbit coupling", "known_error": "On compounds of Pa to Cm in our tests, with or without rVV10, it missed over 50 measured formation enthalpies by 0.07 to 0.08 eV per atom and 147 volumes by 2.2% on average."}, "notes": ["A learned potential took the relaxation's first steps, and DFT finished it. No distortion of lower symmetry was looked for, except any that an order of spins or orbitals brings, so the crystal may be unstable against one.", "The values with spin–orbit coupling rest on a further run, with no atom moved. All the others leave it out. With Pa to Cm we haven't tested the coupling's effect on the formation energy against measurement, and it can differ much between functionals and between programs.", "The hull is built from a list of measured and predicted phases of these elements, in the same method. Most of those were relaxed by a learned potential and then loosely by DFT, which in a few left the potential's cell as it was.", "The formation energy is relative to bcc K, double hcp Pr, α-Np and O₂ molecules.", "Our list of phases has no other structure of this formula, so none was compared.", "Pr is calculated as trivalent, with its 4f electrons held in the core, so their moment and levels are left out. Its PAW file is pslibrary's, regenerated with an added f projector that was set by agreement with VASP.", "Neptunium has no stable isotope, so this crystal is radioactive.", "With spin–orbit coupling a gap in r²SCAN is usually too narrow, so it needn't be nearer the real one than the gap without."], "values": {"formation_energy_eV_per_atom": -2.782, "energy_above_hull_meV_per_atom": 32, "band_gap_eV": 1.48, "gap_is_direct": true, "least_direct_gap_eV": 1.48, "density_g_per_cm3": 5.46, "volume_Å3_per_atom": 16.78, "magnetic_order_without_4f_moments": "none", "formation_energy_with_spin_orbit_eV_per_atom": -2.825, "band_gap_with_spin_orbit_eV": 1.12, "least_direct_gap_with_spin_orbit_eV": 1.14, "dimensions_of_bonding": 3, "is_polar": false, "nearest_neighbours_Å": {"Np–O": 2.01, "Pr–O": 2.36, "K–O": 3.1}, "neighbours": {"K": "12 O at 3.10 Å [KO₁₂ cuboctahedron]", "Pr": "6 O at 2.36 Å [PrO₆ octahedron]", "Np": "6 O at 2.01 Å [NpO₆ octahedron]", "O": "1 Np at 2.01 Å, 1 Pr at 2.36 Å and 4 K at 3.10 Å"}, "shortest_distances_of_other_pairs_Å": {"K–Pr": 3.79, "K–Np": 3.79}, "lowest_mixture_of_other_formulas": [{"formula": "K2NpO4", "space_group": "I4/mmm", "share_of_atoms": 0.7, "formation_energy_eV_per_atom": -2.722, "structure_is_from": "the Materials Project"}, {"formula": "Pr2O2(O2)", "space_group": "C2/m", "share_of_atoms": 0.3, "formation_energy_eV_per_atom": -3.027, "structure_is_by_analogy": true}], "energy_above_that_mixture_meV_per_atom": 32}, "structure": {"cell": {"a": 8.755}, "sites": [["K", "8c", 0.25, 0.25, 0.25], ["Pr", "4a", 0, 0, 0], ["Np", "4b", 0.5, 0.5, 0.5], ["O", "24e", 0.2701, 0, 0]], "relaxed_in": "r²SCAN", "before_relaxation": {"source": "a calculated one from the Alexandria database", "space_group": "Fm-3m", "cell": {"a": 8.815}, "sites": [["K", "8c", 0.25, 0.25, 0.25], ["Pr", "4a", 0, 0, 0], ["Np", "4b", 0.5, 0.5, 0.5], ["O", "24e", 0.2696, 0, 0]]}}, "notes_on_the_results": {"notes": ["Through its 6 O, Pr shares corners with 6 Np. Through its 6 O, Np shares corners with 6 Pr. That count leaves out K.", "Formation energies here have false steps from one lanthanide to the next. In our tests against measurement, and relative to La₂O₃, the sesquioxides in plain r²SCAN are bound too weakly by 0.4 eV for each Pr, 0.25 for Nd and 0.1 for Sm, and too strongly for Tb to Tm. The steps are smaller in alloys. The energy above the hull mostly cancels these steps. These calculations overstate the lanthanides' contraction. In our r²SCAN tests against measured cells, insulators' volumes were typically 2% too large with Pr or Nd and 1 to 2% too small with Dy to Tm, against 0.5% too large with Y, La or Lu. Pr's filled 4f level can really lie above the anions' bands, and narrow the gap greatly. Pr₂O₃'s measured optical gap is 3.9 eV (quoted by Boust et al., arXiv:2110.00400), while in our test HSE06 gave 5.3 with Pr's 4f shell frozen. Pr is really tetravalent in oxides such as PrO₂, but is held trivalent here. By this crystal's formula, its anions need more than three electrons from each Pr, so it may really hold Pr⁴⁺, with another gap, a smaller volume and a lower energy.", "No moments survive from a start with parallel spins.", "The band gap is direct, at a point near k = (0.33, 0.33, 0). The conduction bands are as low at Γ, to within 0.01 eV. Here k is in the reciprocal axes of the conventional cell.", "The earlier builds can't add it with PAW files that hold 4f electrons in the core. The two runs' gaps are 1.15 eV with the coupling and 1.51 eV without it, and the gap that is given adds that change to the ground state's own."]}, "run_times": {"relaxation_and_ground_state": ["The learned potential PET-OMat, first guess at the structure, which DFT may not use (10 atoms): 12 s on 4 vCPUs (AMD EPYC).", "Our DFT code, r²SCAN single point, 3 runs (10 atoms): from 6 s (6×6×6 k-mesh) to 30 s (4×4×4 k-mesh, spin-polarised) on 4 vCPUs (Intel Xeon), summing to 50 s.", "Our DFT code, r²SCAN relaxation (10 atoms, 4×4×4 k-mesh, 5 steps): 17 s on 4 vCPUs (Intel Xeon).", "Our DFT code, r²SCAN single point with band energies, 2 runs (10 atoms, 4×4×4 k-mesh): 7 s (bands at 33 k-points) and 11 s (bands at 19 k-points) on 4 vCPUs (Intel Xeon).", "Our DFT code, r²SCAN single point with band energies (10 atoms, 4×4×4 k-mesh, bands at 10 k-points): 12 s on 4 vCPUs (Intel Xeon).", "Our DFT code, r²SCAN+SOC single point with band energies (10 atoms, 4×4×4 k-mesh, bands at 10 k-points, with a search for the band edges over many further k-points): 38 s on 4 vCPUs (Intel Xeon).", "Together these used 9.8 vCPU-minutes."]}}